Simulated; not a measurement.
{"formula": "MgMnF5", "space_group": "P2_1/c", "property": "magnetic ground state among collinear orders", "method": {"name": "r²SCAN+U (U = 1.7 eV on Mn)", "program": "dft", "known_error": "On oxides and halides with a U in our tests, it told rightly whether a magnet has a net moment or is an antiferromagnet in 158 of 184, missed measured ordered moments by 0.3 μB on average, and gave an order to 10 of 11 that really have none. Its competing phases and elements may have used any of our builds. Put on one zero, their energies agreed within 0.13 meV per atom in nine of ten, but about one magnetic run in fifty ended in another state."}, "notes": ["The moments are spins alone, and a site's is that within a sphere whose radius is about 0.4 of its atom's shortest bond.", "In our tests on five chlorides and bromides, the gap in r²SCAN with a U was up to 1.5 eV too narrow. We have tested no fluoride, whose gap may be several eV too narrow."], "caution": "Some of these results are doubtful; see the notes after them.", "structure": {"cell": {"a": 4.996, "b": 9.399, "c": 7.727, "beta": 110.07}, "sites": [["Mg", "4e", 0.0246, 0.013, 0.2187], ["Mn", "4e", 0.3886, 0.24, 0.6282], ["F", "4e", 0.0881, 0.1183, 0.6225], ["F", "4e", 0.1381, 0.1111, 0.0108], ["F", "4e", 0.3049, 0.16, 0.3583], ["F", "4e", 0.3084, 0.6388, 0.3479], ["F", "4e", 0.3664, 0.6027, 0.7492]], "relaxed_in": "r²SCAN+U (U = 1.7 eV on Mn)", "starting_structure": "a calculated one from the Materials Project"}, "values": {"magnetic_order": "antiferromagnetic", "kind_of_order_is_decided_in_this_method": true, "net_moment_μB_per_formula_unit": 0.0, "site_moments_μB": {"Mn": [3.23, -3.23]}, "list_of_orders": [{"order": "spins opposed in all of the Mn–Mn pairs at 3.87 Å, all at 5.00 Å and none at 5.04 Å", "energy_meV_per_magnetic_atom": -11.2}, {"order": "the ground state's order (spins opposed in all of the Mn–Mn pairs at 3.87 Å, none at 5.00 Å and all at 5.04 Å)", "energy_meV_per_magnetic_atom": -11.0}, {"order": "spins opposed in all of the Mn–Mn pairs at 3.87 Å, none at 5.00 Å and none at 5.04 Å", "energy_meV_per_magnetic_atom": -11.0}, {"order": "spins opposed in all of the Mn–Mn pairs at 3.87 Å, all at 5.00 Å and all at 5.04 Å", "energy_meV_per_magnetic_atom": -11.0}, {"order": "parallel spins", "energy_meV_per_magnetic_atom": 0}]}, "ground_state": {"method": "r²SCAN+U", "program": "dft", "energy_above_hull_meV_per_atom": 35}, "notes_on_the_results": {"notes": ["By their coarse meshes of k-points, the list's energies can be several meV off.", "Spins are opposed in all of the Mn–Mn pairs at 3.87 Å and in none at 5.00 Å. The spins form alternating (1 1 −1) layers, 2.1 Å apart.", "This is the lowest state found from 14 collinear starts. The list's distances and energies, per Mn, are from rougher runs with fewer k-points, on the structure relaxed from parallel spins. With the full k-points, and relaxed only where that promised a gain, this state lies 11.0 meV per Mn below parallel spins. Relaxing this order promised next to no gain, so its structure is the one to which the parallel start relaxed. The order that is lowest in the list has no final run to set against this one, so the pattern of the opposed spins is in doubt. The list leaves out further states, from −5.5 up.", "The electrons with a U may settle in several states, and this is the lowest that a search found in this cell."]}}